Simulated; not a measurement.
{"formula": "YNiSn", "space_group": "Pnma", "property": "optical response and colour of a metal", "method": {"name": "r²SCAN", "program": "dft", "known_error": "In our tests on 21 metals, its reflectance near 633 nm missed the measured one by 4 percentage points in the median, but by 19 to 28 in copper, TiN and AuAl₂, and in an earlier test by 38 in VN."}, "notes": ["The spectrum is that of independent particles, without local fields or spin–orbit coupling. The free electrons' damping isn't calculated, but taken as 0.1 eV. The transitions between bands are smeared by 0.1 eV, and their lifetimes, which would smooth peaks and dips, are left out.", "A reflectance is a flat surface's at normal incidence, and the colour is that of its mirror reflection in daylight. They and ε are means over polarisations. The film is free-standing and has that mean ε, and the sunlight is AM1.5G. The sphere is far smaller than the wavelength, and a value for a range is a mean over photon energy.", "The lowest plasmon is taken as the first energy at which ε₁ rises through zero with an ε₂ under 2, or under 5 if that zero is sharp. The strongest peak of energy loss can lie far higher. Over 8 eV ε₁ often grazes zero, so the plasmon can be many eV wide, and another zero could have counted. Its energy hasn't been tested against measurement."], "caution": "The crystal's structure or ground state is in some doubt; see the notes after the results.", "structure": {"cell": {"a": 7.145, "b": 4.448, "c": 7.646}, "sites": [["Y", "4c", 0.0132, 0.25, 0.2029], ["Ni", "4c", 0.302, 0.25, 0.915], ["Sn", "4c", 0.1904, 0.25, 0.5871]], "relaxed_in": "r²SCAN", "starting_structure": "a measured one from the Crystallography Open Database"}, "values": {"unscreened_plasma_energy_of_free_electrons_eV": 3.53, "least_unscreened_plasma_energy_over_polarisations_eV": 3.12, "polarisation_of_plasmon_and_onset": "along b", "lowest_plasmon_eV": 14.87, "interband_onset_eV": null, "reflectance_percent": {"450 nm": 43, "550 nm": 42, "633 nm": 48, "650 nm": 49}, "permittivity_at_633_nm": {"ε1": 1.6, "ε2": 15}, "interband_ε2": {"0.5 eV": 33, "0.75 eV": 18, "1 eV": 19, "1.25 eV": 18, "1.5 eV": 19, "2 eV": 14, "3 eV": 11, "5 eV": 8.4}, "colour_CIELAB": {"L*": 72, "a*": 3, "b*": 1, "C*": 3}, "sunlight_absorbed_by_an_opaque_piece_percent": 50, "daylight_through_a_10_nm_film_percent": 34, "width_of_hyperbolic_range_eV": 0.0, "absorption_of_a_small_sphere_in_water_um2_per_um3": {"400 to 700 nm": 16, "700 to 1350 nm": 7.0}, "mean_interband_ε2_from_800_to_2500_nm": 19}, "ground_state": {"method": "r²SCAN", "program": "dft", "energy_above_hull_meV_per_atom": 0, "magnetic_order": "none"}, "notes_on_the_results": {"notes": ["The free electrons' plasma energy is 3.53 eV (3.1 along a, 4.2 along b and 3.1 along c). The plasmon is given for light polarised along b, where the crystal conducts best. That polarisation's ε₁ first rises through zero at 1.21 eV, but with an ε₂ of 9.5 that is too damped to count as a plasmon. The lowest zero that is sharp, or has little loss, is the plasmon at 14.87 eV.", "For light polarised along b, the ε₂ of the transitions between bands is already over 1 at 0.3 eV, the lowest energy that is looked at, so no onset is given. A clear window, in which it stays under 1 just above the plasmon, is looked for only where the plasmon lies under 5 eV.", "At 633 nm, by axis, ε is −3.7 + 11i along a, 5.1 + 9.9i along b and 3.5 + 24i along c. Depending on the polarisation, it reflects 52% along a, 36% along b and 54% along c, a contrast of 18 points.", "The absorption of a small sphere of it in water has no strong, clear peak between 0.5 and 5 eV, but rises to 57 μm² per μm³ by 5 eV. The sphere's plasmon needs ε₁ near −3.5 and a small ε₂.", "From 1.25 eV to 2.15 eV, ε₁ is negative for one polarisation and positive for another, and that is the widest of several such stretches. But to count as hyperbolic it has to be larger in size than ε₂ in both, and no such range is 0.05 eV wide. Within that stretch it comes nearest at 1.84 eV, where ε is −5.6 + 14i along a, 3.7 + 11i along b and 9.1 + 23i along c.", "The remaining notes are on the crystal's structure and ground state.", "Learned potentials relaxed some other structures of this formula and put them higher, and DFT didn't calculate them, so one may still be lower."]}, "run_times": {"this_property": ["r²SCAN single point with independent-particle optics (12 atoms, 240 k-points, 110 empty bands): 38 min on 4 vCPUs (AMD EPYC)."]}}